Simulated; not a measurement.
{"material": "amorphous SiO₂/largely crystalline HfO₂ with an oxide layer of 50% P and 50% Y", "family": "dipole layers between amorphous silica and largely crystalline hafnia", "design": {"dopant": "P", "codopant": "Y", "share": 50}, "added_cations_1e14_per_cm2": {"P": 3.63, "Y": 3.63}, "method": "Learned potentials made this structure. NEP89 quenched the two films, and PET-MAD relaxed them, and then, with every mass set to 25 u, melted the middle of the stack at 5000 K, held it at 3200 K for 4.5 ps, cooled it to 1400 K in 9 ps and then to 100 K, and relaxed it. r²SCAN at 500 eV (PAW, Γ point, dipole correction) then relaxed it for up to 12 steps, towards 0.12 eV/Å. Atoms tagged 0 stayed where the potentials put them, and those tagged 2 moved as one body. A threshold shift is the vacuum step of a blank, which is the same stack with a layer of HfO₂, less this stack's. In trials with P alone, no chain of bonds joined the silica to the hafnia in 3 of 16 cells. The shift of such a cell is that of two separate faces with the oxide between them, and not of a bonded gate stack.", "check_against_measurements": "This method missed its check: for six elements, differences between mean shifts were 0.32 V off, where 0.25 was allowed and predicting no change gives 0.44. That supports a large change's direction, and not its size. The other quantities are unchecked. No measured shift was compared for P. Measured with Y alone, in other stacks: −0.14 V for 0.1 nm of its oxide, and −0.22 V for 0.7 nm (Zheng et al., IEEE Transactions on Electron Devices, 2022).", "limits": "There is no silicon channel, gate metal or fixed charge, and the layer was put at the interface by hand. The potentials have no explicit long-range electrostatics. PET-MAD's energies favour large dipoles more than r²SCAN's do, so it probably exaggerates differences between layers. The slab's free faces can set its gap.", "note": "This is one small glass. Its step scatters by about 0.8 V from glass to glass, so only the mean of many is a prediction. A state's shares are as the DFT code divides it among the atoms, and another division would give other shares.", "caution": "Some of these results are doubtful; see the notes after them.", "zero_of_the_shifts": "The blank only adds HfO₂ to HfO₂, which should shift nothing, yet its vacuum step lies 0.26 ± 0.05 V from that of the stack with no layer, for an unknown cause. So the zero of these shifts is unsure by about that much, and those from the blank were mostly more negative than the measured ones.", "threshold_shift_of_all_cells_V": {"mean": -0.352, "standard_error": 0.103, "cells": 126, "mean_from_the_stack_with_no_layer": -0.091}, "r2SCAN": {"vacuum_step_hafnia_less_silica_eV": -2.255, "slab_gap_eV": 4.048, "highest_filled_state_shares": {"Si": 0.04, "O": 0.94, "Hf": 0.0, "Y": 0.02, "P": 0.0}, "lowest_empty_state_shares": {"Si": 0.0, "O": 0.38, "Hf": 0.61, "Y": 0.0, "P": 0.0}, "threshold_shift_V": 0.711, "largest_force_left_eV_per_angstrom": 0.096, "dopants": {"P": {"effective_coordination_number": 3.91, "oxygen_bond_angstrom": 1.54, "share_of_its_oxygens_on_Si": 0.0, "share_of_its_oxygens_on_Hf": 0.81}, "Y": {"effective_coordination_number": 5.16, "oxygen_bond_angstrom": 2.265, "share_of_its_oxygens_on_Si": 0.29, "share_of_its_oxygens_on_Hf": 0.53}}, "Si_O_Si_bridges": 46, "oxygens_on_one_Si": 4, "O_O_bonds": 0}, "structure_from_the_learned_potentials": {"cell_angstrom": [10.5, 10.5, 30.0], "elements": "Si O Si Si Si O O O O Si O O Si O O O O O Si O O Si O O Si Si O Si O Si O O O O Si O O Si O Si O O O Si Si O Si Si Si O Si O O O Si O O O O O O O O Si O O O O O Si O O Hf O Hf O O O O O O Hf O O O Hf Hf O Hf O O Hf Hf Hf O O Hf O Hf O O Hf Hf Hf O Hf O O O Hf O O Hf Hf Hf O O O O O O Hf O O Hf O O O O O O O O O O Hf O O Hf Hf O O O O Y O Y O P P O O O O O O Y O O Y O O O O P O P O", "tags": "000010011100010000011100110110011101101110000110110000111001101111001000221212122212212122222111211121122122221122122121122111222221111112111111111111111111111111111111", "positions_angstrom": [[8.664, 9.329, 6.34], [10.185, 8.838, 6.279], [7.684, 6.596, 6.193], [7.259, 2.282, 8.619], [7.838, 8.7, 11.698], [2.057, 10.131, 6.261], [5.978, 1.662, 7.825], [2.645, 5.33, 11.248], [4.217, 7.29, 12.059], [2.854, 2.426, 9.149], [9.453, 3.037, 5.346], [3.985, 9.291, 7.736], [4.941, 5.082, 6.366], [9.868, 10.287, 9.315], [10.035, 4.465, 7.595], [1.264, 8.725, 8.325], [8.048, 9.364, 7.86], [1.68, 3.224, 8.393], [7.469, 8.053, 8.66], [4.105, 9.536, 13.322], [3.569, 7.27, 9.531], [0.706, 0.086, 13.82], [6.226, 5.941, 5.85], [8.746, 0.332, 5.73], [5.309, 4.375, 9.272], [3.851, 6.309, 10.834], [8.416, 2.32, 7.504], [9.075, 0.642, 10.446], [4.251, 3.168, 9.326], [5.539, 1.998, 6.28], [4.389, 0.881, 6.009], [0.656, 6.472, 12.471], [0.188, 8.185, 10.673], [7.812, 1.441, 9.866], [3.386, 0.126, 7.051], [2.347, 2.243, 10.667], [0.445, 5.027, 10.021], [2.026, 5.938, 6.214], [8.483, 10.188, 11.607], [4.797, 8.818, 12.061], [6.797, 3.735, 9.178], [6.88, 1.986, 5.357], [7.811, 8.13, 5.592], [4.512, 8.522, 9.038], [0.859, 4.606, 8.51], [10.24, 1.572, 11.087], [1.324, 1.183, 11.263], [1.22, 8.806, 6.703], [1.047, 5.135, 11.557], [5.144, 5.358, 10.532], [9.922, 4.499, 5.966], [8.8, 5.603, 5.571], [1.813, 5.718, 7.815], [5.887, 7.891, 8.519], [10.452, 7.89, 12.248], [0.53, 3.943, 12.465], [6.401, 8.753, 12.382], [4.932, 5.23, 7.97], [3.539, 5.602, 5.748], [1.66, 10.289, 10.484], [1.614, 0.97, 12.824], [0.9, 5.006, 5.45], [4.704, 9.357, 10.472], [0.645, 9.343, 9.66], [7.832, 8.072, 10.205], [8.86, 7.793, 12.56], [4.967, 3.49, 6.056], [1.839, 7.519, 5.961], [3.41, 5.4, 20.675], [8.409, 1.913, 5.933], [7.998, 6.759, 7.808], [3.024, 1.074, 8.294], [6.236, 5.172, 23.128], [7.348, 3.422, 22.837], [1.981, 1.711, 19.29], [10.069, 10.42, 22.64], [0.994, 8.993, 20.819], [7.678, 1.673, 24.651], [5.639, 3.241, 18.794], [4.869, 1.669, 24.603], [10.068, 3.415, 22.636], [3.572, 10.419, 24.226], [6.232, 8.94, 20.887], [2.1, 10.418, 22.834], [7.349, 10.424, 22.838], [8.205, 7.826, 17.353], [0.984, 1.669, 23.117], [4.75, 6.022, 18.423], [0.986, 8.669, 23.119], [2.427, 8.67, 24.649], [2.427, 1.672, 24.643], [8.824, 3.419, 24.224], [0.986, 5.168, 23.118], [9.8, 3.262, 20.596], [9.936, 0.944, 14.334], [8.671, 8.609, 21.206], [6.237, 8.673, 23.126], [5.942, 5.071, 20.996], [2.078, 8.843, 19.01], [1.547, 10.414, 15.209], [4.82, 10.422, 22.643], [9.936, 10.214, 20.529], [4.547, 3.486, 20.58], [8.823, 10.422, 24.226], [7.68, 5.17, 24.654], [9.394, 4.272, 17.454], [10.121, 1.67, 24.596], [4.87, 5.171, 24.602], [2.098, 6.919, 22.836], [6.233, 1.672, 23.127], [0.68, 1.663, 20.912], [1.46, 6.923, 18.799], [3.572, 6.918, 24.228], [3.57, 3.419, 24.226], [7.163, 1.949, 19.237], [10.067, 6.918, 22.636], [4.87, 8.669, 24.599], [8.707, 1.417, 20.428], [2.427, 5.169, 24.648], [0.368, 3.494, 18.91], [3.145, 0.115, 18.945], [8.826, 6.92, 24.227], [7.68, 8.676, 24.653], [8.303, 3.653, 19.261], [1.802, 5.089, 19.435], [3.026, 3.453, 19.197], [4.819, 6.92, 22.643], [10.122, 5.168, 24.593], [4.819, 3.42, 22.644], [2.099, 3.421, 22.831], [10.122, 8.665, 24.595], [7.666, 6.789, 15.691], [0.533, 0.054, 18.746], [9.421, 6.361, 17.958], [5.981, 1.718, 20.914], [4.921, 6.685, 20.326], [0.578, 4.911, 20.976], [7.348, 6.923, 22.843], [4.539, 10.492, 20.482], [5.219, 4.539, 17.277], [10.13, 5.144, 15.799], [3.792, 8.491, 20.139], [2.395, 8.519, 16.983], [1.841, 4.753, 17.207], [10.343, 0.572, 16.553], [7.883, 4.586, 14.322], [3.526, 9.657, 15.381], [7.319, 1.07, 17.304], [6.137, 0.058, 17.293], [2.241, 3.418, 16.446], [1.651, 3.354, 15.074], [9.752, 8.753, 16.647], [6.559, 9.136, 16.951], [4.963, 0.456, 16.435], [1.823, 2.107, 17.211], [5.645, 5.343, 15.401], [10.045, 3.469, 14.299], [8.249, 9.464, 19.073], [7.357, 4.578, 16.839], [0.706, 6.909, 16.658], [7.126, 7.307, 19.379], [5.78, 0.195, 18.835], [0.526, 9.07, 13.219], [3.447, 1.664, 20.838], [7.58, 8.551, 20.162], [3.785, 3.46, 16.422], [7.19, 5.348, 15.403], [9.548, 2.584, 16.496]]}, "structure_after_r2SCAN": {"cell_angstrom": [10.5, 10.5, 30.0], "elements": "Si O Si Si Si O O O O Si O O Si O O O O O Si O O Si O O Si Si O Si O Si O O O O Si O O Si O Si O O O Si Si O Si Si Si O Si O O O Si O O O O O O O O Si O O O O O Si O O Hf O Hf O O O O O O Hf O O O Hf Hf O Hf O O Hf Hf Hf O O Hf O Hf O O Hf Hf Hf O Hf O O O Hf O O Hf Hf Hf O O O O O O Hf O O Hf O O O O O O O O O O Hf O O Hf Hf O O O O Y O Y O P P O O O O O O Y O O Y O O O O P O P O", "tags": "000010011100010000011100110110011101101110000110110000111001101111001000221212122212212122222111211121122122221122122121122111222221111112111111111111111111111111111111", "positions_angstrom": [[8.664, 9.329, 6.34], [10.185, 8.838, 6.279], [7.684, 6.596, 6.193], [7.259, 2.282, 8.619], [7.902, 8.657, 11.692], [2.057, 10.131, 6.261], [5.978, 1.662, 7.825], [2.7, 5.332, 11.184], [4.206, 7.311, 12.061], [2.859, 2.423, 9.143], [9.453, 3.037, 5.346], [3.985, 9.291, 7.736], [4.941, 5.082, 6.366], [9.854, 10.206, 9.37], [10.035, 4.465, 7.595], [1.264, 8.725, 8.325], [8.048, 9.364, 7.86], [1.68, 3.224, 8.393], [7.469, 8.053, 8.66], [4.27, 9.601, 13.3], [3.568, 7.282, 9.527], [0.974, -0.33, 13.77], [6.226, 5.941, 5.85], [8.746, 0.332, 5.73], [5.317, 4.384, 9.274], [3.891, 6.33, 10.817], [8.416, 2.32, 7.504], [9.07, 0.615, 10.461], [4.239, 3.193, 9.351], [5.539, 1.998, 6.28], [4.389, 0.881, 6.009], [0.568, 6.2, 12.432], [0.223, 7.991, 10.589], [7.829, 1.43, 9.859], [3.386, 0.126, 7.051], [2.384, 2.125, 10.651], [0.447, 4.916, 10.04], [2.026, 5.938, 6.214], [8.476, 10.173, 11.63], [4.87, 8.807, 12.041], [6.799, 3.732, 9.18], [6.88, 1.986, 5.357], [7.811, 8.13, 5.592], [4.512, 8.522, 9.038], [0.859, 4.606, 8.51], [10.258, 1.532, 11.091], [1.331, 1.109, 11.262], [1.22, 8.806, 6.703], [1.152, 4.969, 11.519], [5.196, 5.395, 10.522], [9.922, 4.499, 5.966], [8.8, 5.603, 5.571], [1.813, 5.718, 7.815], [5.887, 7.891, 8.519], [10.518, 7.669, 12.159], [0.956, 3.678, 12.403], [6.462, 8.625, 12.362], [4.932, 5.23, 7.97], [3.539, 5.602, 5.748], [1.63, 10.176, 10.552], [1.58, 0.878, 12.85], [0.9, 5.006, 5.45], [4.75, 9.355, 10.467], [0.629, 9.253, 9.68], [7.884, 8.052, 10.193], [8.95, 7.773, 12.551], [4.967, 3.49, 6.056], [1.839, 7.519, 5.961], [4.47, 4.774, 20.469], [8.409, 1.913, 5.933], [7.998, 6.759, 7.808], [3.024, 1.074, 8.294], [7.314, 4.542, 22.915], [8.426, 2.792, 22.625], [3.038, 1.105, 19.036], [11.147, 9.79, 22.427], [2.047, 8.361, 20.61], [8.756, 1.043, 24.439], [6.707, 2.633, 18.583], [5.948, 1.039, 24.391], [11.146, 2.785, 22.423], [4.65, 9.789, 24.014], [7.299, 8.327, 20.68], [3.178, 9.788, 22.622], [8.427, 9.794, 22.625], [9.155, 7.087, 17.19], [2.062, 1.039, 22.904], [5.776, 5.412, 18.226], [2.064, 8.039, 22.907], [3.506, 8.04, 24.437], [3.505, 1.042, 24.43], [9.902, 2.789, 24.012], [2.064, 4.538, 22.905], [10.902, 2.638, 20.395], [10.155, 0.307, 14.422], [9.728, 7.982, 21.03], [7.315, 8.043, 22.913], [6.996, 4.453, 20.789], [3.094, 8.252, 18.784], [1.92, 10.012, 15.082], [5.898, 9.792, 22.431], [10.996, 9.592, 20.326], [5.612, 2.874, 20.367], [9.901, 9.792, 24.014], [8.758, 4.54, 24.441], [10.392, 3.696, 17.342], [11.2, 1.04, 24.383], [5.948, 4.541, 24.39], [3.176, 6.289, 22.623], [7.312, 1.042, 22.914], [1.758, 1.034, 20.707], [2.595, 6.308, 18.511], [4.65, 6.288, 24.015], [4.648, 2.789, 24.014], [8.216, 1.346, 19.051], [11.145, 6.288, 22.423], [5.948, 8.039, 24.387], [9.784, 0.785, 20.181], [3.505, 4.539, 24.436], [1.461, 2.871, 18.703], [4.194, -0.507, 18.712], [9.904, 6.29, 24.015], [8.758, 8.046, 24.44], [9.354, 3.058, 19.15], [2.887, 4.478, 19.195], [4.119, 2.845, 18.955], [5.897, 6.29, 22.43], [11.2, 4.537, 24.38], [5.897, 2.79, 22.432], [3.177, 2.791, 22.618], [11.2, 8.035, 24.383], [8.677, 6.137, 15.478], [1.549, -0.557, 18.548], [10.482, 5.752, 17.855], [7.057, 1.111, 20.714], [5.971, 6.074, 20.123], [1.681, 4.283, 20.76], [8.426, 6.293, 22.63], [5.576, 9.86, 20.267], [6.186, 3.911, 17.079], [11.125, 4.517, 15.682], [4.841, 7.879, 19.923], [3.229, 8.123, 16.739], [2.945, 4.116, 16.979], [10.755, -0.151, 16.524], [8.831, 3.889, 14.202], [4.014, 9.733, 15.4], [8.395, 0.371, 17.128], [7.16, -0.607, 17.116], [3.298, 2.797, 16.184], [2.608, 2.717, 14.865], [10.647, 8.032, 16.457], [7.577, 8.465, 16.844], [6.018, -0.157, 16.265], [3.026, 1.449, 16.958], [6.626, 4.736, 15.235], [10.898, 2.789, 14.209], [9.32, 8.812, 18.879], [8.332, 4.0, 16.713], [1.692, 6.33, 16.425], [8.187, 6.659, 19.229], [6.832, -0.407, 18.658], [0.854, 8.745, 13.04], [4.506, 1.047, 20.595], [8.65, 7.92, 19.977], [4.842, 2.842, 16.07], [8.161, 4.708, 15.242], [10.504, 1.983, 16.486]]}, "notes_on_the_results": {"known_limit": "The melt's height was fixed by an assumed volume for each oxide, mostly near its crystal's, so the added thickness largely repeats that input, and says little about which volumes suit a glass. Also, the blank's own HfO₂ opens about two Si–O–Si bridges a cell, and leaves about four more oxygens on one Si, so a gain in bridges against the blank needn't mean that a layer makes any. "}, "run_times": ["melt and quench of 2 cells with the learned potential PET-MAD, 64 runs (168 atoms): 2,067 to 4,628 s each on 4 vCPUs (AMD EPYC, Intel Xeon).", "r²SCAN relaxation, 128 runs (168 atoms): 126 to 1,154 s each on 16 vCPUs (AMD EPYC, Intel Xeon).", "HSE06 single point, 4 runs (168 atoms): 426 to 1,003 s each on 16 vCPUs (AMD EPYC, Intel Xeon)."]}